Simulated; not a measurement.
{"material": "amorphous Si₄₄Al₂₅B₂₃Zn₈ oxide", "family": "silicate glasses and oxynitrides", "design": {"base": "Si", "second": "Al", "second_percent": 25, "third": "B", "third_percent": 23, "fourth": "Zn", "fourth_percent": 8, "nitrogen": 0}, "nominal_atomic_percent": {"Al": 9.33, "B": 8.58, "O": 62.69, "Si": 16.42, "Zn": 2.99}, "method": "The learned potential PET-MAD-S 1.6 cooled 6 melts of about 100 atoms (starting temperature 4100 to 4400 K) at 110 to 120 K/ps, with its pressure corrected to DFT's, to 45% of their starting temperature, and then to 300 K in a few ps. r²SCAN+rVV10 then relaxed each glass's atoms and volume at 0 K. Springs kept the hot anions from pairing. So fast a quench leaves more disorder than a real glass has, and the composition may really crystallise or unmix. VASP then calculated the cells in r²SCAN+rVV10 at one k-point, without spin. A cell counts as relaxed if no force is over 0.15 eV/Å. A learned potential proposes how the ions follow a strain or a field, and directions in which it slides are pinned. That can leave one cell's modulus a fifth too high. The moduli are Voigt's averages, an upper bound. Neighbours are counted within 1.32 times the cation's usual distance to its three nearest anions, and their means are over the cations. The mean bond length averages each kind of bond's median. The formation energy is from the elements' crystals and molecules, whose runs had their own cutoff and k-meshes, with no correction. The electrons' responses are plain r²SCAN's. The spectrum is of independent electrons on a finer mesh, with the empty bands raised by HSE06's shift. Tauc's line is fitted where α is 30,000 to 200,000 per cm, and no gap is given where it ends well below the cells' lowest transitions. The index is at 633 nm, from ε∞ in a finite field, with that spectrum's dispersion.", "check_against_measurements": {"summary": "Against measurements on dense films and bulk glasses of oxides and oxynitrides, this method's mean error, and its root-mean-square error in a change, were: density 1% low and 5% (45 cases); Young's modulus 18% low and 21% (29 cases); index 1% high and 3% (34 cases); dielectric constant κ 3% low and 37% (76 cases); Tauc gap 13% low and 23% (31 cases, and 1 with no value). Over amorphous materials of all sorts, they were 1% high and 2% for 50 bond lengths, and 1% high and 13% for 53 coordination numbers. No formation energy or thermal conductivity was compared.", "properties": {"density": {"bar": "met", "least_change_taken_as_resolved": "12%"}, "Young's modulus": {"bar": "missed, with an error in a change of 21% (23% among films), against a bar of 11% and 64% for predicting no change", "least_change_taken_as_resolved": "26%"}, "refractive index": {"bar": "missed, with an error in a change of 4.1% among films, against a bar of 3.5% and 19% for predicting no change", "least_change_taken_as_resolved": "7%"}, "dielectric constant κ": {"bar": "missed, with an error in a change of 37% (45% among films), against a bar of 15% and 90% for predicting no change", "least_change_taken_as_resolved": "57%"}, "Tauc gap": {"bar": "missed, with an error in a change of 23%, against a bar of 9% and 39% for predicting no change", "least_change_taken_as_resolved": "26%"}, "mean bond length": {"bar": "missed, with an error in a change of 2.7% among films, against a bar of 2% and 22% for predicting no change", "least_change_taken_as_resolved": "4%"}, "mean coordination number": {"bar": "missed, with an error in a change of 13% (15% among films), against a bar of 10% and 69% for predicting no change", "least_change_taken_as_resolved": "17%"}}}, "density_g_per_cm3": {"mean": 2.518, "standard_error": 0.05, "cells": 6}, "youngs_modulus_gpa": {"mean": 65.56, "standard_error": 4.074, "cells": 6}, "refractive_index": {"mean": 1.536, "standard_error": 0.017, "cells": 4}, "static_dielectric_constant": {"mean": 5.166, "standard_error": 0.162, "cells": 4}, "tauc_gap_ev": {"mean": 5.803, "standard_error": 0.132, "cells": 4}, "mean_coordination": {"mean": 3.84, "standard_error": 0.011, "cells": 6}, "mean_bond_length_angstrom": {"mean": 1.652, "standard_error": 0.004, "cells": 6}, "formation_energy_ev_per_atom": {"mean": -2.801, "standard_error": 0.005, "cells": 6}, "reuss_lower_bound_on_youngs_modulus_gpa": 54.881, "neighbours": {"Al": {"O": {"number": 4.196, "median_distance_angstrom": 1.771}}, "B": {"O": {"number": 3.0, "median_distance_angstrom": 1.37}}, "O": {"Al": {"number": 0.622, "median_distance_angstrom": 1.771}, "B": {"number": 0.413, "median_distance_angstrom": 1.37}, "Si": {"number": 1.053, "median_distance_angstrom": 1.622}, "Zn": {"number": 0.198, "median_distance_angstrom": 2.024}}, "Si": {"O": {"number": 4.02, "median_distance_angstrom": 1.622}}, "Zn": {"O": {"number": 4.167, "median_distance_angstrom": 2.024}}}, "spectrum": {"note": "Near and below the gap it includes the defect states that so fast a quench leaves.", "photon_energy_ev": [4.8, 5.3, 5.8, 6.3, 6.8, 7.3, 7.8, 8.3, 8.8], "epsilon_2": [0.0, 0.002, 0.023, 0.051, 0.133, 0.19, 0.288, 0.41, 0.565]}, "notes_on_the_results": {"remarks": ["HSE06's highest filled and lowest empty levels at Γ, which may be a defect's, lie 5.22, 4.76, 5.66, 5.60 eV apart in the cells. It puts the six levels on each side of the gap 1.23 eV further apart, on average, than r²SCAN does.", "Tauc's line is fitted to the cells' mean r²SCAN spectrum of independent electrons, raised by that much, where α is 30,000 to 200,000 cm⁻¹. α first reaches 10,000 cm⁻¹ at 6.35 eV and 100,000 cm⁻¹ at 8.35 eV.", "The cells' own indices are 1.525, 1.561, 1.563, 1.493, and those cells' mean density is 2.513 g/cm³."]}, "run_times": ["melt and quench on the learned potential PET-MAD-S 1.6 (with VASP's single points, to correct its pressure), 6 runs (99 to 102 atoms): 5,423 to 7,865 s each on 4 vCPUs (AMD EPYC).", "r²SCAN+rVV10 relaxation in VASP, 6 runs (99 to 102 atoms): 409 to 2,547 s each on 16 vCPUs (AMD EPYC, Intel Xeon).", "r²SCAN response to a field in VASP, 4 runs (99 to 102 atoms): 625 to 1,656 s each on 16 vCPUs (AMD EPYC, Intel Xeon).", "r²SCAN response to a field in VASP (again, by damped steps, as the Born charges had missed their sum rule), 2 runs (99 to 102 atoms): 1,829 to 2,831 s each on 16 vCPUs (AMD EPYC).", "r²SCAN+rVV10 force constants in VASP, 4 runs (99 to 102 atoms): 774 to 1,216 s each on 16 vCPUs (AMD EPYC, Intel Xeon).", "r²SCAN+rVV10 elastic constants in VASP, 6 runs (99 to 102 atoms): 857 to 2,034 s each on 16 vCPUs (AMD EPYC, Intel Xeon).", "HSE06 levels in VASP, 4 runs (99 to 102 atoms): 92 to 166 s each on 16 vCPUs (AMD EPYC, Intel Xeon).", "r²SCAN optical spectrum in VASP, 4 runs (99 to 102 atoms): 375 to 897 s each on 16 vCPUs (AMD EPYC)."]}